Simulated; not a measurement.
{"formula": "ZnSnAs2", "space_group": "I-42d", "property": "relaxed structure and ground state", "method": {"name": "r²SCAN", "program": "VASP 6.6.1", "in_general": "The crystal is relaxed with density functional theory in VASP, a plane-wave PAW code, using r²SCAN, a meta-GGA functional, with spin. DFT starts from a learned potential's guess (PET-MAD or PET-OMat) where that lies near the starting structure, and from the starting structure too where the guess goes far. A few collinear magnetic orders are tried wherever a moment survives, and the relaxation keeps the starting symmetry unless such an order lowers it. All this is at 0 K, for perfectly ordered crystals, without zero-point energy, spin–orbit coupling, a Hubbard U or long-range dispersion forces. VASP gives the energies, forces and stresses, and our own optimiser moves the atoms and the cell, with the stress corrected for the finite cutoff."}, "structure": {"cell": {"a": 5.866, "c": 11.767}, "sites": [["Zn", "4a", 0, 0, 0], ["Sn", "4b", 0, 0, 0.5], ["As", "8d", 0.2267, 0.25, 0.125]], "relaxed_in": "r²SCAN", "starting_structure": "a measured one from the Crystallography Open Database", "before_relaxation": {"space_group": "I-42d", "cell": {"a": 5.851, "c": 11.702}, "sites": [["Zn", "4a", 0, 0, 0], ["Sn", "4b", 0, 0, 0.5], ["As", "8d", 0.237, 0.25, 0.125]]}}, "values": {"volume_Å3_per_atom": 25.31, "density_g_per_cm3": 5.48, "formation_energy_eV_per_atom": -0.262, "cohesive_energy_eV_per_atom": 2.86, "band_gap_eV": 0.31, "least_direct_gap_eV": 0.31, "magnetic_order": "none"}, "measured": ["Measured at an unlisted temperature: a = 5.851 Å and c = 11.702 Å (Pfister, Acta Crystallographica 16, 153, 1963; COD 2310651). The relaxed volume is 1.1% larger. In the measured cell, the relaxed fractional coordinates put every atom within 0.06 Å of its measured place."], "notes_on_the_results": {"notes": ["Relaxed ZnSnAs₂: space group I-42d, 8 atoms in the primitive cell, 25.31 Å³ per atom, 5.48 g/cm³", "Neighbours: Zn has 4 As at 2.47 Å [ZnAs₄ tetrahedron]. Sn has 4 As at 2.62 Å [SnAs₄ tetrahedron]. As has 2 Zn at 2.47 Å and 2 Sn at 2.62 Å.", "Formation energy: −0.262 eV per atom, from hcp Zn (space group P6_3/mmc), grey Sn (space group Fd-3m) and black As (space group Cmce, not its usual form).", "Magnetism: no moments survive from a start with parallel spins.", "Band gap (r²SCAN): 0.31 eV, direct, at Γ."]}, "run_times": {"this_calculation": ["VASP, r²SCAN single point, 3 runs (8 atoms): from 2.3 min (32 k-points, spin-polarised, light settings) to 3.9 min (128 k-points) on 4 vCPUs (AMD EPYC), summing to 9.3 min.", "The learned potential PET-OMat, finite-difference Hessian to precondition DFT's relaxation (8 atoms): 13 s on 4 vCPUs (AMD EPYC).", "VASP, r²SCAN relaxation (8 atoms, 75 k-points, 3 steps): 2.7 min on 16 vCPUs (AMD EPYC).", "VASP, r²SCAN single point with band energies (8 atoms, 5×5×5 k-mesh, bands at 76 k-points): 4.6 min on 16 vCPUs (AMD EPYC).", "Together these used 2.6 vCPU-hours."]}}